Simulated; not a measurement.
{"property": "migration barrier of a dopant or an impurity", "host": "GaN", "host_structure": "wurtzite", "guest": "Mo", "defect": "interstitial Mo", "charge": 2, "unpaired_electrons": 2, "choice_of_charge": "A rough first look in r²SCAN tried the charges +6, +5, +4, +3 and +2. This one was taken as the lowest of those over part of the gap. It needn't be the stable one at a given Fermi level.", "definition": "The highest point of the lowest path that was found on which the guest can travel without end in at least one direction, counted from the defect's lowest form (a form is a relaxed local minimum), at a fixed charge and spin. As for diffusion in equilibrium, the path needn't pass through that form, though a guest that starts there has to get out of it first. The guest may take a host atom's site while that atom stays beside it (within 3.3 Å for the lowest form, unless the path has a lower one, and about 4.7 Å on the way, or 0.3 Å more in the larger cell). It leaves out the energy to form the defect, and any trapping at others.", "method": "Plane-wave PAW DFT in our DFT code, on the host's r²SCAN lattice, with the supercell fixed and all atoms free. Forms were relaxed from many starts and joined by climbing-image elastic bands, in r²SCAN at 420 eV, in 96 sites with one mean-value k-point. The search then went on from its low forms and hops in 300 sites with one mean-value k-point. In all it took 224 relaxations and 219 bands in r²SCAN. r²SCAN's barrier is from single points on the deciding structures, at 520 eV with 2×2×2 k-points. HSE06's adds to each of those the change from r²SCAN to HSE06 in the 96-site cell, where both relaxed the forms and the bands. HSE06 had no search of its own. The number of unpaired electrons was held, and a path on which it changes could be lower. A charged cell has a uniform background, and no correction, which would nearly cancel in a barrier. There is no zero-point, thermal, spin–orbit or added dispersion term.", "known_errors": "Against measured barriers of interstitials, r²SCAN missed 13 in covalent semiconductors, mostly silicon, by 0.11 eV on average (at worst 0.75 too low); 5 of H, Li and He in TiO₂, SnO₂ and In₂O₃ by 0.42 eV on average (at worst 1.15 too low); and 10 loosely measured ones, most in nitrides, by 0.43 eV on average (at worst 1.15 too low). HSE06 did about as well. None was of a halogen or in HfO₂, ZrO₂ or Al₂O₃, and a measured barrier can include trapping or be along a harder direction. The search can miss a lower form or path. A second one, with other random starts and twice the effort, moved 3 of 97 barriers by over 0.1 eV. VASP, on the same structures, came within 0.02 eV of 18 r²SCAN barriers of closed-shell defects in hosts with a gap, on average, and 0.11 at worst.", "migration_barrier_eV": {"r2SCAN": 1.31, "HSE06": 1.48}, "r2SCAN_barrier_is_for_travel": "within the (0 0 1) plane", "directions": {"about": "These are r²SCAN's as relaxed, and those by extent count from form A. Directions and planes are in the conventional cell, and stand for their equivalents, which together may span more dimensions than one path does. All but the lowest had a lighter search, and so are upper bounds.", "r2SCAN_barriers_by_extent_of_travel_eV": {"within the (0 0 1) plane": 1.3, "in all three dimensions": 1.66}}, "path": {"about": "Structures and energies here are r²SCAN's as relaxed, before the final single points, and energies count from form A. A letter stands for all of a form's copies by symmetry, and a hop may be taken either way. Up to five of the lowest forms are listed, with those on the path. Other atoms than those named may lie well off their sites.", "forms": {"A": {"r2SCAN_energy_eV": 0.0, "is": "Mo between the sites. Nearest to the guest are 1 N at 2.07 Å, 5 N at 2.28 to 2.47 Å and 3 Ga at 2.30 to 2.44 Å."}, "B": {"r2SCAN_energy_eV": 0.32, "is": "Mo 0.7 Å from a site of Ga, with a displaced Ga atom 2.4 Å from it. Nearest to the guest are 3 N at 1.97 to 1.99 Å and 1 Ga at 2.37 Å."}, "C": {"r2SCAN_energy_eV": 0.42, "is": "Mo between the sites. Nearest to the guest are 3 N at 2.03 to 2.13 Å, 1 N at 2.35 Å and 3 Ga at 2.36 to 2.49 Å."}, "D": {"r2SCAN_energy_eV": 0.56, "is": "Mo 0.3 Å from a site of Ga, with a displaced Ga atom 2.4 Å from it. Nearest to the guest are 3 N at 2.03 to 2.06 Å, 1 N at 2.35 Å and 1 Ga at 2.37 Å."}, "E": {"r2SCAN_energy_eV": 1.04, "is": "Mo 0.6 Å from a site of Ga, with a displaced Ga atom 2.4 Å from it. Nearest to the guest are 3 N at 1.97 to 2.00 Å and 1 Ga at 2.40 Å."}}, "hops": [{"hop": 1, "between": ["A", "E"], "largest_moves": "Ga by 2.2 Å, Mo by 1.2 Å and Ga by 1.1 Å", "r2SCAN_energies_along_it_eV": [-0.01, 0.19, 0.73, 1.17, 1.21, 1.12, 1.03]}, {"hop": 2, "between": ["D", "E"], "largest_moves": "Ga by 1.0 Å, Ga by 0.9 Å and Mo by 0.8 Å", "r2SCAN_energies_along_it_eV": [0.56, 0.68, 0.73, 1.3, 1.03], "is_the_highest": true, "its_moments_or_occupations_change_on_the_way": true}, {"hop": 3, "between": ["A", "A"], "largest_moves": "Ga by 0.5 Å, Ga by 0.5 Å and Mo by 0.5 Å", "r2SCAN_energies_along_it_eV": [0.0, 0.06, 0.15, 0.04, -0.01]}], "a_sequence_of_hops_that_repeats": [1, 2, 2, 1, 3], "at_the_highest_saddle": "Nearest to the guest are 3 N at 2.00 to 2.04 Å, 1 Ga at 2.42 Å and 1 N at 2.43 Å."}, "other_spins_with_energies_over_this_lowest_form": [{"unpaired_electrons": 0, "is_a_closed_shell": true, "lowest_form_eV": {"r2SCAN_in_the_smaller_cell": 0.68}, "top_of_its_path_eV": {"r2SCAN_in_the_smaller_cell": 1.92}}], "r2SCAN_as_relaxed_by_sites_in_the_supercell_eV": {"96": 1.32, "300": 1.3, "96, for the larger cell's form and saddle": 1.32}, "structures": {"about": "The cells are the host's r²SCAN ones. The atoms are those within 4.5 Å of the guest, in Å from it, as r²SCAN relaxed them. The saddle needn't lie beside the lowest form.", "space_group": "P6_3mc (186)", "conventional_cell_ang": [[3.183, 0.0, 0.0], [-1.591, 2.757, 0.0], [0.0, 0.0, 5.183]], "supercell_ang": [[0.0, 0.0, 15.55], [15.915, 0.0, 0.0], [-7.957, 13.783, 0.0]], "lowest_form": ["Mo 0.00 0.00 0.00", "N 0.00 1.50 1.43", "N -1.59 -1.16 1.15", "N 1.59 -1.16 1.15", "N -1.70 0.56 -1.44", "Ga 0.00 1.81 -1.42", "N 1.70 0.57 -1.44", "Ga 1.83 -1.35 -0.89", "Ga -1.83 -1.35 -0.89", "N 0.00 -2.05 -1.38", "Ga -1.70 0.70 1.98", "Ga 1.70 0.70 1.98", "Ga 0.00 -2.15 1.87", "Ga -3.22 1.57 -0.75", "Ga 3.22 1.57 -0.75", "N -3.21 1.58 1.20", "N 3.21 1.58 1.20", "Ga -1.66 0.61 -3.42", "Ga 1.66 0.61 -3.42", "Ga 0.00 3.40 1.83", "N 0.00 3.62 -1.54", "Ga 0.00 -2.11 -3.38", "Ga 0.00 -3.95 -0.76", "N 0.00 -3.95 1.18", "N 0.00 1.58 -3.88", "N -1.62 0.64 3.87", "N 1.62 0.64 3.87", "Ga -3.21 -2.11 1.83", "Ga 3.21 -2.11 1.83", "N 3.33 -2.21 -1.47", "N -3.33 -2.21 -1.47", "N 0.00 -2.10 3.79", "N -1.61 -1.22 -4.00", "N 1.61 -1.22 -4.00"], "highest_saddle": ["Mo 0.00 0.00 0.00", "N -0.34 1.80 -0.80", "N 1.51 -1.04 -0.80", "N -0.25 -0.06 2.02", "Ga -0.88 -2.17 0.61", "N -2.00 -1.06 -0.87", "Ga 1.33 2.70 -0.10", "Ga 3.02 -0.06 -0.08", "Ga 1.37 -1.02 2.57", "Ga -0.27 1.82 2.55", "Ga 1.43 -2.85 -0.11", "Ga 1.35 -1.01 -2.76", "Ga -0.30 1.78 -2.75", "Ga -1.93 2.69 -0.10", "N -0.26 -0.08 -3.35", "Ga -1.92 -0.93 2.67", "N 2.93 -0.09 1.86", "N 2.91 1.76 -0.75", "Ga -3.51 -0.11 -0.11", "N 1.32 2.68 1.85", "Ga -1.90 -0.89 -2.83", "N 1.33 -2.87 1.87", "N -1.87 2.67 1.85", "N -0.33 -3.75 -0.78", "Ga -2.13 -2.97 -1.19", "N -3.45 -0.09 1.85", "N -1.83 -2.81 2.06", "N -3.49 1.73 -0.75", "Ga 2.91 1.76 2.50", "Ga 2.90 1.75 -2.71", "N 2.92 -0.08 -3.35", "N 1.31 2.66 -3.34"]}, "warnings_in_any_run_including_those_set_aside": {"cutoff_below_recommended": "The cutoff of 420 eV is below the recommended 500 eV.", "changed_orbitals": "An atom's p, d or f electrons moved to other orbitals or atoms between two SCF runs.", "changed_spin": "The magnetic moment of an atom or the cell changed by 0.5 Bohr magnetons between two SCF runs.", "neb_electronic_states": "The barrier may be based on energies from two different electronic states.", "neb_end_point": "The last end point is at least 0.224 eV higher than another geometry on the same side of the energy maximum, so the barrier from this end point is underestimated.", "barrier_in_doubt": "The path is highest at an end point, so it has no barrier, to the accuracy of force_tolerance."}, "run_times": ["a first look at one charge, with several r²SCAN relaxations side by side, in our DFT code (97 atoms): 643 s on 16 vCPUs (AMD EPYC).", "a stretch of the search, which is many r²SCAN relaxations and elastic bands, in our DFT code, 14 runs (97 atoms): 1,622 to 7,979 s each on 16 vCPUs (AMD EPYC, Intel Xeon).", "r²SCAN single point, in our DFT code, 7 runs (97 atoms): 14 to 36 s each on 16 vCPUs (AMD EPYC, Intel Xeon).", "a stretch of the search, which is many r²SCAN relaxations and elastic bands, in our DFT code, 5 runs (301 atoms): 4,608 to 7,327 s each on 32 vCPUs (AMD EPYC).", "r²SCAN single point, at the higher cutoff and on the finer mesh, in our DFT code, 4 runs (301 atoms): 646 to 1,131 s each on 16 vCPUs (AMD EPYC).", "r²SCAN single point, at the higher cutoff and on the finer mesh, in our DFT code, 2 runs (301 atoms): 592 to 617 s each on 32 vCPUs (AMD EPYC).", "relaxations in r²SCAN and then in HSE06, in our DFT code (97 atoms): 292 s on 16 vCPUs (AMD EPYC).", "elastic bands in r²SCAN and then in HSE06, with their ends' relaxations, in our DFT code, 3 runs (97 atoms): 1,881 to 2,294 s each on 16 vCPUs (AMD EPYC).", "HSE06 single point, in our DFT code (97 atoms): 241 s on 16 vCPUs (AMD EPYC)."]}